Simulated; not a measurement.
{"series": "Loss of Ph from AlPhZ2 as a radical, in the gas", "what_changes": "the ligand Z, which stays", "about": "These values are gathered from the members' own records, and the series may have further members that aren't given here. A pair of members is compared in the methods that have both. The methods disagree on it if two put it in opposite orders, each by more than any stated margin, and it's otherwise too close to tell if one is within that margin. Signs are counted likewise. A percentage is null where the mean size is within the margin. Agreement between methods doesn't show that they're right.", "quantities": [{"quantity": "the reaction's enthalpy at 298 K, in kJ/mol", "methods_and_checks": ["Single points, in Gaussian bases, on PBE0-D3(BJ) structures, with shared vibrational and spin–orbit terms. CCSD(T) is in a triple-zeta basis, with MP2's correction to quadruple zeta. A member may never have been made. The check that follows covers only the members that are marked as within it. On 36 measured main-group bond enthalpies (nearly all to H, halogens or alkyls, and none of them to Ga or In), ωB97M-V is off by a mean of 10 kJ/mol (3.1%), and passes the marks that were set beforehand."], "members": [{"member": "AlH2Ph (Z = H)", "ωB97M-V": 399.5, "PBE0-D3(BJ)": 373.4, "r²SCAN-D4": 359.4, "ωB97M(2)": 398.2, "CCSD(T)": 390.0}, {"member": "AlMe2Ph (Z = Me)", "ωB97M-V": 403.2, "PBE0-D3(BJ)": 375.2, "r²SCAN-D4": 361.5, "ωB97M(2)": 401.1, "CCSD(T)": 394.1}, {"member": "AlPhCl2 (Z = Cl)", "ωB97M-V": 401.8, "PBE0-D3(BJ)": 376.9, "r²SCAN-D4": 361.8, "ωB97M(2)": 399.5, "CCSD(T)": 394.5}], "agreement": {"margin": 4.0, "all methods": {"on_each_member's_sign": {"agree": 3, "disagree": 0}, "on_each_pair's_order": {"agree": 0, "disagree": 0, "too_close_to_tell": 3}}, "PBE0-D3(BJ) against ωB97M-V": {"on_each_member's_sign": {"agree": 3, "disagree": 0}, "on_each_pair's_order": {"agree": 0, "disagree": 0, "too_close_to_tell": 3}, "mean_difference": -26.3, "mean_absolute_difference_as_percent_of_the_mean_size": 6.6, "mean_absolute_difference_in_changes_between_members_as_percent_of_their_mean_size": null}, "r²SCAN-D4 against ωB97M-V": {"on_each_member's_sign": {"agree": 3, "disagree": 0}, "on_each_pair's_order": {"agree": 0, "disagree": 0, "too_close_to_tell": 3}, "mean_difference": -40.6, "mean_absolute_difference_as_percent_of_the_mean_size": 10.1, "mean_absolute_difference_in_changes_between_members_as_percent_of_their_mean_size": null}, "ωB97M(2) against ωB97M-V": {"on_each_member's_sign": {"agree": 3, "disagree": 0}, "on_each_pair's_order": {"agree": 0, "disagree": 0, "too_close_to_tell": 3}, "mean_difference": -1.9, "mean_absolute_difference_as_percent_of_the_mean_size": 0.5, "mean_absolute_difference_in_changes_between_members_as_percent_of_their_mean_size": null}, "CCSD(T) against ωB97M-V": {"on_each_member's_sign": {"agree": 3, "disagree": 0}, "on_each_pair's_order": {"agree": 0, "disagree": 0, "too_close_to_tell": 3}, "mean_difference": -8.63, "mean_absolute_difference_as_percent_of_the_mean_size": 2.2, "mean_absolute_difference_in_changes_between_members_as_percent_of_their_mean_size": null}}}, {"quantity": "the length of the bond that breaks, in Å", "methods_and_checks": ["Relaxed in PBE0-D3(BJ), in the DFT code. On 33 measured gas-phase bond lengths, PBE0-D3(BJ) is off by a mean of 0.009 Å (0.5%), and passes the marks that were set beforehand."], "members": [{"member": "AlH2Ph (Z = H)", "PBE0-D3(BJ)": 1.939}, {"member": "AlMe2Ph (Z = Me)", "PBE0-D3(BJ)": 1.953}, {"member": "AlPhCl2 (Z = Cl)", "PBE0-D3(BJ)": 1.918}]}]}